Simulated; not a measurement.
{"formula": "BaPd2", "space_group": "Fd-3m", "property": "Seebeck coefficient against doping and temperature", "of": {"carriers": "holes"}, "method": {"name": "Boltzmann equation at a constant relaxation time, on r²SCAN's bands with spin–orbit coupling", "program": "The DFT code and BoltzTraP2 26.3.1", "known_error": "In our tests on six undoped semimetals at 300 K, it had the wrong sign in four, and missed the measured coefficients by 9 to 177 μV/K. In later tests with the DFT code on ScAs and WSi₂, whose bands overlap by over 1 eV, it had the right signs, and missed their small coefficients by up to 7 μV/K. Our only test on a doped crystal whose bands overlap by over 0.1 eV in r²SCAN was Cu₃SbSe₄, which is really a semiconductor, and there it missed measured coefficients by up to 340 μV/K."}, "notes": ["BoltzTraP2 interpolated the bands from 606 k-points that symmetry leaves distinct, and misses further points near the edges by about 2 meV.", "Each mass is that of one parabolic band with as many holes and the same conductivity or Seebeck coefficient. Those are of the holes alone, and count the undoped crystal's own among them.", "While one sign of carrier conducts, the coefficient depends on how the relaxation time changes with energy, and not on its length. The second set of values has scattering in proportion to the density of states, which in doped crystals missed measurements by more, nearly always falling short, and sometimes had the wrong sign. Among undoped semimetals it had the measured sign in CoSi, NbP, NbAs, TaAs and ScAs, but on r²SCAN's bands not in Fe₂VAl.", "Doping only moves the Fermi level in the static crystal's bands, which is crude at 10²¹ per cm³. Phonon drag and polarons are left out, and whether the crystal can be so doped or so heated isn't calculated."], "caution": "Some of these results are doubtful; see the notes after them.", "structure": {"origin_choice": 2, "cell": {"a": 8.013}, "sites": [["Ba", "8a", 0.125, 0.125, 0.125], ["Pd", "16d", 0.5, 0.5, 0.5]], "relaxed_in": "r²SCAN", "starting_structure": "a calculated one from the Materials Project"}, "values": {"net_doping_per_cm3": [1e+18, 1e+19, 1e+20, 1e+21], "seebeck_coefficient_microvolt_per_K": {"300 K": [-28, -28, -26, 7], "600 K": [-43, -42, -39, 13], "900 K": [-47, -47, -43, 15]}, "seebeck_coefficient_with_scattering_by_density_of_states_microvolt_per_K": {"300 K": [44, 45, 51, 11], "600 K": [76, 76, 75, 11], "900 K": [72, 72, 69, 11]}, "conductivity_over_relaxation_time_1e18_per_ohm_m_s": {"300 K": [79, 79, 76, 70], "600 K": [80, 80, 78, 71], "900 K": [83, 83, 81, 75]}, "undoped_seebeck_coefficient_microvolt_per_K": {"300 K": -28, "600 K": -43, "900 K": -47}, "undoped_seebeck_coefficient_with_scattering_by_density_of_states_microvolt_per_K": {"300 K": 44, "600 K": 76, "900 K": 72}, "undoped_conductivity_over_relaxation_time_1e18_per_ohm_m_s": {"300 K": 79, "600 K": 80, "900 K": 83}, "undoped_carriers_of_each_sign_per_cm3": {"300 K": 4e+20, "600 K": 4.7e+20, "900 K": 5.6e+20}, "fermi_level_below_the_valence_band_top_eV": {"300 K": [0.25, 0.25, 0.26, 0.51], "600 K": [0.27, 0.27, 0.28, 0.51], "900 K": [0.31, 0.31, 0.32, 0.5]}, "conductivity_mass_in_electron_masses": {"300 K": [0.24, 0.24, 0.25, 0.41], "600 K": [0.27, 0.27, 0.28, 0.41], "900 K": [0.31, 0.31, 0.32, 0.43]}, "seebeck_mass_in_electron_masses": {"300 K": [0.36, 0.36, 0.35, 0.28], "600 K": [0.37, 0.37, 0.35, 0.33], "900 K": [0.38, 0.38, 0.37, 0.43]}, "highest_power_factor_over_relaxation_time_1e10_W_per_m_K2_s": {"300 K": 0.34, "600 K": 1.2, "900 K": 1.6}, "doping_at_that_power_factor_per_cm3": {"300 K": 1e+21, "600 K": 1e+21, "900 K": 1e+21}, "seebeck_coefficient_at_that_power_factor_microvolt_per_K": {"300 K": 7, "600 K": 13, "900 K": 15}, "overlap_of_these_bands_eV": 0.59}, "ground_state": {"method": "r²SCAN", "program": "dft", "energy_above_hull_meV_per_atom": 0, "magnetic_order": "none"}, "notes_on_the_results": {"notes": ["The undoped crystal's own electrons and holes change the coefficient by 10 μV/K or more up to 10²⁰ per cm³ at 300 K, up to 10²⁰ at 600 K and up to 10²¹ at 900 K, and the second set's often at heavier doping and lower temperature too. Those values, of which some even have their sign reversed, hang on the overlap, and on giving electrons and holes the same relaxation time. HSE06 gives these bands no gap.", "The bands have an overlap of 0.59 eV, against an overlap of 0.63 eV without spin–orbit coupling. A narrow gap or an overlap can change much with the method, and these results with it.", "Within 0.3 eV of their top, the valence bands have maxima at a point near k = (0.17, 0.17, 0.17) (8 valleys). Here k is in the reciprocal axes of the conventional cell. Valleys with a barrier of under 15 meV between them count as one.", "If the real crystal has a gap, even HSE06 may leave it too narrow or closed, since the structure was relaxed without one, which can move the bonds that set it.", "The undoped values hang on the overlap, and the coefficient above all on the assumption that electrons and holes have the same relaxation time. At 300, 600 and 900 K the two sets disagree even in its sign, so the bands alone don't settle it.", "The highest power factor is sought among the dopings of 10¹⁷ to 10²¹ per cm³ that give the coefficient the carriers' own sign, and leave the Fermi level within 0.5 eV of the overlap. At 300, 600 and 900 K it is still rising at one of those limits. At 300, 600 and 900 K its coefficient is under 100 μV/K in size, so the carriers' own conduction of heat would leave a poor thermoelectric."]}, "run_times": {"this_property": ["r²SCAN+SOC single point with band energies, 4 runs (6 atoms, 432 k-points): from 7 s (bands at 20 k-points) to 31 s (bands at 253 k-points) on 16 vCPUs (AMD EPYC), summing to 88 s.", "BoltzTraP2, band interpolation and Boltzmann transport (6 atoms, 9 bands, 606 irreducible k-points): 19 s on 4 vCPUs (Intel Xeon).", "BoltzTraP2, band interpolation and search for valleys (6 atoms, 9 bands, 606 irreducible k-points): 16 s on 4 vCPUs (Intel Xeon).", "Together these used 26 vCPU-minutes."]}}